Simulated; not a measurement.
{"property": "capture of carriers at a defect's level", "host": "α-Al₂O₃", "formula": "Al2O3", "space_group": "R-3c", "defect": "C on a site of Al next to Zn on a site of Al", "symbol": "C_Al–Zn_Al", "level": "(0/-1)", "series": ["Capture at the levels of C_Al–Zn_Al in α-Al₂O₃", "Capture at the (0/-1) level of C_Al in α-Al₂O₃, alone and with a neighbouring defect", "Capture at the (0/-1) level of Zn_Al in α-Al₂O₃, alone and with a neighbouring defect"], "method": "Every value is calculated by DFT, and not measured, in our plane-wave PAW DFT code. Each is under its method's name: the screened hybrid HSE06; DD-r²SCAN, which is r²SCAN with a share of 1/ε∞ = 0.322 of unscreened exact exchange; the middle-range hybrid HISS; or plain r²SCAN, whose gap is too narrow. The cell has 190 sites, on r²SCAN's lattice, with one mean-value k-point and smooth cutoffs centred on 510 eV (HSE06 and HISS) and 540 eV (DD-r²SCAN and r²SCAN). Each charge's start came from a search of many sites, shapes and spins in r²SCAN and HSE06, on an earlier build. HSE06 relaxed those starts. To find two states that a downhill path joins, one charge's structure is then given the other charge and relaxed. Each method relaxed both states at those spins, and followed each along the line through the minima, with closed shells kept unpolarised. Lower electronic states were searched for at both minima's structures, and not at the other points. The points take a looser SCF tolerance than the default, which moved a test's energy by under 0.2 meV. Where the carrier leaves its orbital on the defect, the difference of the two curves is extended as a straight line. Levels have Kumagai and Oba's correction (Phys. Rev. B 89, 195205), and count from that method's own band edges. The ions beyond the cell are added, as a second vibration that a point charge displaces, to the relaxation energies, Huang–Rhys factors, light, barriers and cross-sections. Cross-sections follow Alkauskas, Yan and Van de Walle (Phys. Rev. B 90, 075202), on each method's anharmonic curves. All take HSE06's electron–phonon coupling with the bands within 26 meV of the edge, uncorrected for the cell's charge, and a point charge's Sommerfeld factor at HSE06's harmonic mean mass. That analysis is by our own code. There is no spin–orbit coupling, dispersion term, vibrational entropy or narrowing of the gap by vibrations.", "lab_check": {"result": "This kind missed most of the marks that were set before it was compared with measurements. Only its levels passed. The figures are HSE06's, mostly for Si, Ge and GaN, and no gate oxide or silicon nitride was checked.", "levels": "Passed in HSE06 and DD-r²SCAN, and missed in the other two. 55 of 57 were found, and missed by 0.13 eV on average (10% of the gap), and by up to 0.67. DD-r²SCAN's missed by 0.13, HISS's by 0.18 and r²SCAN's by 0.28. Differences within a host missed by 0.14 eV, which is 90% of their mean size, though those over 0.2 eV had the right sign in 93% of pairs. The only three in oxides (Ga₂O₃ and ZnO) were all about 0.4 eV too shallow (34 to 71% of their depth). HSE06's gaps of GaN and AlN are 8% too narrow, and the other hybrids' 5 to 16% too wide. Oxides' gaps may be further off.", "relaxation_energies": "Missed. 20 were too large by 0.17 eV on average (53% of the measured mean), as an offset and not a factor, and the other hybrids' were larger still. In GaN about 0.07 eV of that comes from how the measured ones are defined. Changes within a host were good to 28%, and those over 0.1 eV had the right sign in 96% of pairs. Ten phonon energies were 37% too low, largely as they leave out the ions beyond the cell.", "light": "Missed. All 16 energies were too low, by 0.45 eV on average (17%; DD-r²SCAN's missed by 12% and HISS's by 11%) and by up to 1.3 in ZnO, though changes over 0.2 eV within a host all had the right sign. Ten widths in GaN were within 11% on average, but their order was unreliable.", "cross_sections": "Missed badly. 30 of 44 got a value. The 16 that release under three times their relaxation energy were off by a median factor of 10, and by up to 10⁵. The other 14 were off by a median factor of about 6,000, and by up to 10¹⁰ or more, nearly all too low, as were all 7 at attractive centres.", "barriers": "Missed. The cross-sections' own had a value for only 11, which missed by 0.02 eV on average, or as much as their size. Of the 16 classical barriers on the curves, 8 were under 0.1 eV, and the rest were 0.12 to 2.3 eV. So a high barrier or a small cross-section here doesn't show that the real capture is slow."}, "known_error": "A random sample, of 69 levels of 25 defects, was repeated in HSE06 in a cell about twice as large, at one k-point. In gaps over 2 eV the levels moved by 0.3% of the gap on average, the relaxation energies by 1.5% of their mean and the barriers by 5% of theirs. In narrower gaps those were 1.3%, 7% and 27%, the last mostly in a few cases. Cross-sections typically moved under twofold, but at worst by over 10⁵ (in Ge). By the later, fuller set of those repeats, about one in nine distances between the minima, and one in seven Huang–Rhys factors, moved by 10% or more. Searching 26 crossings in all coordinates changed their barriers by about 20% of their mean, and lowered 5 by over 0.1 eV. In a small cell, VASP's HSE06 repeated 172 sums of the two relaxation energies to 0.3% of their mean in the wider gaps, and to 0.5% in the narrower. In one more it ended in another electronic state, and was 55% higher. A barrier that rests on an extended curve is rough. Searching 61 defects again, with three times the random moves, found a lower state at 7 of their 183 stable charges (4%).", "definitions": "Q is the mass-weighted distance along the straight line from the higher charge's minimum (x = 0) to the lower's (x = 1). A charge's relaxation energy is its energy at the other's structure above its own minimum. Its phonon energy is from the cell's curvature along Q about that minimum, and its Huang–Rhys factor counts the phonons in its relaxation. A barrier on the curves is the least classical energy at which the two states meet, with the carrier at its band's edge. Tunnelling or a crossing off the line can make a real activation energy far lower, and a repulsive centre's field adds to it. Marcus's is (released − λ)²/4λ, for the mean relaxation energy λ, where the two are within twofold. A capture is inverted if it releases more than the final charge's relaxation energy. Light's energies are vertical ones, between the level and that band's edge. They're given where they lie in the gap and both charges keep the carrier on the defect, and don't show that it glows. A width is at half height, for a Gaussian. It takes one vibration along the line for all those in the cell, and so is narrower than they would give wherever soft and stiff ones both take part. A cross-section is for direct capture by many phonons alone, into one final structure, and is the coefficient over √(3kT/m), with the density-of-states mass. It leaves out capture through excited or hydrogen-like states, other vibrations, Auger capture and light, so a real one can be far larger. The carrier is taken to be in its band, though many oxides trap holes by themselves. A host's atom between the sites, with an empty site beside it, has sometimes just swung aside by about 1 Å, with its bonds whole. A small v is a vacancy.", "notes_with_values_in_HSE06_unless_they_name_another_method": ["Some of these results are doubtful; see the notes after them."], "band_gap_eV": {"HSE06": 8.11, "DD-r²SCAN": 10.15, "HISS": 9.45, "r²SCAN": 7.15}, "level_above_valence_band_eV": {"HSE06": 5.19, "DD-r²SCAN": 6.17, "HISS": 5.81, "r²SCAN": 4.27}, "distance_between_the_minima_u½Å": {"HSE06": 1.61, "DD-r²SCAN": 1.63, "HISS": 1.61, "r²SCAN": 1.61}, "longest_move_of_an_atom_Å": {"HSE06": 0.26, "DD-r²SCAN": 0.25, "HISS": 0.25, "r²SCAN": 0.26}, "part_of_each_relaxation_energy_from_ions_beyond_the_cell_eV": 0.39, "states": [{"charge": 0, "net_spin_μB": 0, "structure_in_HSE06": "One C lies 0.85 Å from a 6-fold site of Al, with 3 O at 1.27 to 1.31 Å. One Zn lies on a 6-fold site of Al, with 6 O at 1.91 to 2.18 Å. Those two atoms are 2.95 Å apart.", "relaxation_energy_eV": {"HSE06": 2.31, "DD-r²SCAN": 2.48, "HISS": 2.43, "r²SCAN": 2.23}, "phonon_energy_meV": {"HSE06": 80, "DD-r²SCAN": 83, "HISS": 82, "r²SCAN": 80}, "Huang_Rhys_factor": {"HSE06": 28.0, "DD-r²SCAN": 29.0, "HISS": 28.0, "r²SCAN": 27.0}}, {"charge": -1, "net_spin_μB": 1, "structure_in_HSE06": "One C lies between the sites, with 3 O at 1.36 to 1.40 Å. One Zn lies on a 6-fold site of Al, with 6 O at 1.92 to 2.20 Å. A 6-fold site of Al is empty, 1.11 Å from the C and 3.16 Å from the Zn. Those two atoms are 2.84 Å apart.", "relaxation_energy_eV": {"HSE06": 1.81, "DD-r²SCAN": 1.95, "HISS": 1.91, "r²SCAN": 1.79}, "phonon_energy_meV": {"HSE06": 76, "DD-r²SCAN": 78, "HISS": 78, "r²SCAN": 75}, "Huang_Rhys_factor": {"HSE06": 22.0, "DD-r²SCAN": 24.0, "HISS": 23.0, "r²SCAN": 22.0}}], "electron_capture": {"reaction": "C_Al–Zn_Al(0) + e⁻ → C_Al–Zn_Al(-1)", "centre": "neutral", "energy_released_eV": {"HSE06": 2.92, "DD-r²SCAN": 3.98, "HISS": 3.64, "r²SCAN": 2.88}, "Marcus's_barrier_eV": {"HSE06": 0.09, "DD-r²SCAN": 0.35, "HISS": 0.25, "r²SCAN": 0.09}, "emitted_light_eV": {"HSE06": 1.11, "DD-r²SCAN": 2.03, "HISS": 1.73, "r²SCAN": 1.09}, "its_width_at_0_K_eV": {"HSE06": 0.74, "DD-r²SCAN": 0.77, "HISS": 0.77, "r²SCAN": 0.73}, "absorbed_light_that_frees_the_carrier_eV": {"HSE06": 5.23, "DD-r²SCAN": 6.46, "HISS": 6.07, "r²SCAN": 5.11}, "direct_multiphonon_cross_section_at_300_K_cm²": {"HSE06": 3.6e-16, "DD-r²SCAN": 2.6e-20, "HISS": 1.1e-18, "r²SCAN": 4.1e-16}, "its_range_among_the_hybrids_in_decades": 4.1, "in_HSE06": {"coupling_eV_per_u½Å": 0.15, "coupling_taken_at": "C_Al–Zn_Al(-1)", "Sommerfeld_factor_at_300_K": 1.0, "coefficient_at_300_K_cm³_per_s": 6.8e-09, "cross_section_cm²": {"150 K": 4.3e-16, "450 K": 4.3e-16}, "its_activation_energy_near_300_K_eV": 0.0}}, "hole_capture": {"reaction": "C_Al–Zn_Al(-1) + h⁺ → C_Al–Zn_Al(0)", "centre": "attractive", "energy_released_eV": {"HSE06": 5.19, "DD-r²SCAN": 6.17, "HISS": 5.81, "r²SCAN": 4.27}, "Marcus's_barrier_eV": {"HSE06": 1.19, "DD-r²SCAN": 1.76, "HISS": 1.52, "r²SCAN": 0.64}, "emitted_light_eV": {"HSE06": 2.88, "DD-r²SCAN": 3.69, "HISS": 3.37, "r²SCAN": 2.04}, "its_width_at_0_K_eV": {"HSE06": 1.01, "DD-r²SCAN": 1.06, "HISS": 1.06, "r²SCAN": 0.96}, "absorbed_light_that_frees_the_carrier_eV": {"HSE06": 7.0, "DD-r²SCAN": 8.12, "HISS": 7.71, "r²SCAN": 6.06}, "doubts_on_the_cross_section": "An attractive centre often captures much faster through its hydrogen-like states.", "direct_multiphonon_cross_section_at_300_K_cm²": {"HSE06": 4.7e-22, "DD-r²SCAN": "under 1e-24", "HISS": 1.3e-23, "r²SCAN": 5.4e-19}, "in_HSE06": {"coupling_eV_per_u½Å": 0.012, "coupling_taken_at": "C_Al–Zn_Al(0)", "Sommerfeld_factor_at_300_K": 15.0, "coefficient_at_300_K_cm³_per_s": 3.8e-15, "cross_section_cm²": {"150 K": 4.5e-22, "450 K": 1.3e-21}, "its_activation_energy_near_300_K_eV": 0.04}}, "agreement_between_methods": {"the_level_lies": {"in the gap's upper half": "HSE06, DD-r²SCAN, HISS and r²SCAN"}, "the_lower_barrier_on_the_curves_is": {"the electron's": "HSE06, DD-r²SCAN, HISS and r²SCAN"}, "the_electron's_capture_is": {"inverted": "HSE06, DD-r²SCAN, HISS and r²SCAN"}, "the_hole's_capture_is": {"inverted": "HSE06, DD-r²SCAN, HISS and r²SCAN"}, "range_of_λ_among_the_hybrids_as_percent_of_its_mean": 7}, "atoms_in_HSE06": {"orbital_that_takes_the_carrier": "By Löwdin's projections at x = 0.5 and one k-point, which can make like atoms differ, it has 58% on C1 (mostly p), 10% on O1 (mostly p), 10% on O2 (mostly p) and 8% on O3 (mostly p), and 0% on the half of the atoms that is furthest from the defect.", "bonds_and_near_distances_that_change_most_Å_from_0_to_-1": ["Al2–O1 2.318 → 2.151", "Al5–O2 2.372 → 2.220", "O1–Al4 2.204 → 2.061", "Al1–O2 2.305 → 2.181", "Al3–O3 2.227 → 2.118", "O2–C1 1.287 → 1.386"], "columns": "atom | place at x = 0, in Å from the defect's middle | move to x = 1, in Å | moments at x = 0 and 1, in μB | Bader charges likewise", "nearest_atoms": ["C1 | 0.01 1.43 -0.36 | 0.01 -0.03 0.26 | 0.00 0.53 | 2.40 1.65", "Zn1 | -0.01 -1.43 0.36 | 0.02 0.02 -0.02 | 0.00 0.01 | 1.39 1.38", "O1 | 0.69 0.36 -0.39 | 0.10 -0.05 0.03 | 0.00 0.10 | -1.36 -1.38", "O2 | -1.27 1.40 -0.31 | -0.07 -0.07 0.00 | 0.00 0.10 | -1.41 -1.42", "O3 | 0.64 2.58 -0.30 | 0.00 0.06 0.01 | 0.00 0.09 | -1.43 -1.44", "O4 | 0.78 -3.00 -0.40 | 0.00 0.00 0.00 | 0.00 0.00 | -1.63 -1.64", "O5 | -1.78 -1.22 -0.41 | 0.01 -0.02 0.01 | 0.00 0.00 | -1.64 -1.64", "O6 | -0.75 -2.73 1.88 | 0.00 0.00 0.00 | 0.00 0.00 | -1.67 -1.68", "O8 | -0.79 -0.08 1.89 | -0.01 -0.03 0.03 | 0.00 0.02 | -1.68 -1.68", "Al1 | -2.39 -0.11 1.03 | 0.02 0.03 -0.02 | 0.00 0.01 | 2.58 2.58", "Al2 | 2.46 -0.03 1.06 | -0.05 0.01 -0.04 | 0.00 0.01 | 2.58 2.58", "Al3 | -0.07 4.08 -1.78 | 0.02 -0.07 0.04 | 0.00 0.01 | 2.59 2.59", "Al4 | 2.38 0.07 -1.77 | -0.07 0.02 0.04 | 0.00 0.01 | 2.59 2.59", "Al5 | -2.35 -0.09 -1.81 | 0.05 0.05 0.04 | 0.00 0.01 | 2.58 2.59"]}, "curves_in_HSE06": {"columns": "x | Q in u½Å | the cell's energy in eV above its own minimum, of C_Al–Zn_Al(0) | of C_Al–Zn_Al(-1). Brackets mark a point that the curve leaves out, as one charge's electrons are changing their state there or before it, and a dash one that wasn't obtained.", "points": ["-1.16 | -1.87 | 2.592 | 5.064", "-0.85 | -1.36 | 1.394 | 3.827", "-0.55 | -0.89 | 0.597 | 2.865", "-0.27 | -0.43 | 0.140 | 2.074", "0.00 | 0.00 | 0.000 | 1.415", "0.25 | 0.40 | 0.125 | 0.863", "0.50 | 0.81 | 0.496 | 0.410", "0.75 | 1.21 | 1.100 | 0.108", "1.00 | 1.61 | 1.916 | 0.000", "1.29 | 2.07 | 3.074 | 0.151", "1.57 | 2.53 | 4.385 | 0.600", "1.87 | 3.02 | 5.885 | 1.390", "2.20 | 3.55 | (7.573) | 2.578"]}, "host_crystal": {"primitive_cell_Å": ["-4.7596 0.0000 0.0000", "2.3798 -4.1219 0.0000", "-2.3798 1.3740 4.3321"], "supercell_matrix": [[-2, -3, -1], [0, 2, -1], [3, 0, -1]], "nearest_image_Å": 12.7, "means_over_directions_in_r²SCAN": {"optical_permittivity": 3.1, "static_permittivity": 10.1, "mean_longitudinal_optical_phonon_meV": 108}, "masses_of_one_band_and_valley_in_HSE06": {"electron": {"density_of_states": 0.38, "harmonic_mean": 0.38}, "hole": {"density_of_states": 2.1, "harmonic_mean": 0.9}}}, "notes_on_the_results": {"notes_with_values_in_HSE06_unless_they_name_another_method": ["In C_Al–Zn_Al(-1), C has left its site."]}, "run_times": ["HSE06 relaxation and search for lower electronic states in our DFT code, 3 runs (190 atoms): 18 to 24 s each on one H100.", "HSE06 in our DFT code: both charges' relaxations, the points of both curves, and the searches for lower electronic states (190 atoms): 159 s on one H100.", "HSE06 relaxation of the perfect supercell, and band edges in the primitive cell, in our DFT code (190 atoms): 22 s on one H200.", "HSE06 electron–phonon couplings with the band edges in our DFT code (190 atoms): 104 s on one H100.", "DD-r²SCAN in our DFT code: both charges' relaxations, the points of both curves, and the searches for lower electronic states (190 atoms): 185 s on one H100.", "DD-r²SCAN relaxation of the perfect supercell, and band edges in the primitive cell, in our DFT code (190 atoms): 14 s on one H200.", "HISS in our DFT code: both charges' relaxations, the points of both curves, and the searches for lower electronic states (190 atoms): 256 s on one H100.", "HISS relaxation of the perfect supercell, and band edges in the primitive cell, in our DFT code (190 atoms): 28 s on one H200.", "r²SCAN in our DFT code: both charges' relaxations, the points of both curves, and the searches for lower electronic states (190 atoms): 736 s on 32 vCPUs (AMD EPYC 9755).", "r²SCAN relaxation of the perfect supercell, and band edges in the primitive cell, in our DFT code (190 atoms): 12 s on 32 vCPUs (AMD EPYC)."]}